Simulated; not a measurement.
{"formula": "BaIn2O4", "space_group": "P2_1/m", "property": "Seebeck coefficient against doping and temperature", "of": {"carriers": "electrons"}, "method": {"name": "Boltzmann equation at a constant relaxation time, on r²SCAN's bands with spin–orbit coupling", "program": "The DFT code and BoltzTraP2 26.3.1", "known_error": "In our only tests with gaps over 1 eV in r²SCAN, on three oxides and TiCoSb, whose gaps reach 2.2 eV, it fell short of all 14 measured coefficients, typically by a third."}, "notes": ["BoltzTraP2 interpolated the bands from 218 k-points that symmetry leaves distinct, and misses further points near the edges by about 2 meV.", "Each mass is that of one parabolic band with as many electrons and the same conductivity or Seebeck coefficient.", "The values without an axis are for grains of all orientations side by side. In so low a symmetry the axes are the conductivity's principal ones, which are found anew at each doping and temperature.", "While one sign of carrier conducts, the coefficient depends on how the relaxation time changes with energy, and not on its length. The second set of values has scattering in proportion to the density of states, which in doped crystals missed measurements by more, nearly always falling short, and sometimes had the wrong sign.", "The highest power factor is sought among the dopings of 10¹⁷ to 10²¹ per cm³ that give the coefficient the carriers' own sign, and leave the Fermi level within 0.5 eV of the gap.", "Doping only moves the Fermi level in the static crystal's bands, which is crude at 10²¹ per cm³. Phonon drag and polarons are left out, and whether the crystal can be so doped or so heated isn't calculated.", "The remaining notes are on the crystal's structure and ground state.", "The gap in r²SCAN is typically 20 to 30% too narrow, by our tests."], "caution": "Some of these results are doubtful; see the notes after them.", "structure": {"cell": {"a": 6.379, "b": 4.352, "c": 8.09, "beta": 101.19}, "sites": [["Ba", "2e", 0.2315, 0.25, 0.4267], ["In", "2e", 0.3457, 0.25, 0.8684], ["In", "2e", 0.8442, 0.25, 0.8883], ["O", "2e", 0.0396, 0.25, 0.6946], ["O", "2e", 0.1454, 0.25, 0.0702], ["O", "2e", 0.5593, 0.25, 0.6895], ["O", "2e", 0.6376, 0.25, 0.0693]], "relaxed_in": "r²SCAN", "starting_structure": "a calculated one from the Open Quantum Materials Database"}, "values": {"net_doping_per_cm3": [1e+18, 1e+19, 1e+20, 1e+21], "seebeck_coefficient_microvolt_per_K": {"300 K": [-356, -170, -49, null], "600 K": [-446, -253, -93, null], "900 K": [-500, -304, -130, null]}, "seebeck_coefficient_with_scattering_by_density_of_states_microvolt_per_K": {"300 K": [-306, -130, -28, null], "600 K": [-396, -206, -59, null], "900 K": [-448, -254, -87, null]}, "seebeck_coefficient_by_axis_microvolt_per_K": {"best conducting": {"300 K": [-356, -171, -49, null], "600 K": [-446, -253, -94, null], "900 K": [-500, -305, -131, null]}, "second": {"300 K": [-356, -171, -50, null], "600 K": [-447, -254, -95, null], "900 K": [-502, -306, -133, null]}, "third": {"300 K": [-355, -170, -47, null], "600 K": [-444, -251, -90, null], "900 K": [-496, -301, -125, null]}}, "conductivity_over_relaxation_time_1e18_per_ohm_m_s": {"300 K": [0.081, 0.8, 7.4, null], "600 K": [0.078, 0.78, 7.3, null], "900 K": [0.076, 0.75, 7.1, null]}, "conductivity_over_relaxation_time_by_axis_1e18_per_ohm_m_s": {"best conducting": {"300 K": [0.091, 0.9, 8.4, null], "600 K": [0.088, 0.88, 8.3, null], "900 K": [0.085, 0.85, 8.1, null]}, "second": {"300 K": [0.084, 0.84, 7.9, null], "600 K": [0.082, 0.81, 7.8, null], "900 K": [0.08, 0.79, 7.6, null]}, "third": {"300 K": [0.068, 0.67, 6.1, null], "600 K": [0.065, 0.65, 5.9, null], "900 K": [0.062, 0.62, 5.7, null]}}, "fermi_level_above_the_conduction_band_bottom_eV": {"300 K": [-0.04, 0.04, 0.22, null], "600 K": [-0.14, -0.01, 0.21, null], "900 K": [-0.26, -0.07, 0.19, null]}, "conductivity_mass_in_electron_masses": {"300 K": [0.35, 0.35, 0.38, null], "600 K": [0.36, 0.36, 0.39, null], "900 K": [0.37, 0.37, 0.4, null]}, "seebeck_mass_in_electron_masses": {"300 K": [0.34, 0.34, 0.35, null], "600 K": [0.35, 0.35, 0.36, null], "900 K": [0.35, 0.35, 0.36, null]}, "highest_power_factor_over_relaxation_time_1e10_W_per_m_K2_s": {"300 K": 2.4, "600 K": 6.7, "900 K": 12}, "doping_at_that_power_factor_per_cm3": {"300 K": 2e+19, "600 K": 5e+19, "900 K": 9e+19}, "seebeck_coefficient_at_that_power_factor_microvolt_per_K": {"300 K": -131, "600 K": -136, "900 K": -135}, "gap_of_these_bands_eV": 2.8}, "ground_state": {"method": "r²SCAN", "program": "dft", "energy_above_hull_meV_per_atom": 0, "magnetic_order": "none"}, "notes_on_the_results": {"notes": ["The bands have a gap of 2.80 eV, against a gap of 2.80 eV without spin–orbit coupling.", "Within 0.3 eV of their bottom, the conduction bands have minima at Γ (one valley).", "A null Seebeck coefficient at one doping is where the Fermi level would lie over 0.5 eV beyond the gap, which wasn't calculated."]}, "run_times": {"this_property": ["r²SCAN+SOC single point with band energies, 3 runs (14 atoms, 48 k-points): from 21 s (bands at 56 k-points) to 41 s (bands at 156 k-points) on 16 vCPUs (AMD EPYC), summing to 85 s.", "BoltzTraP2, band interpolation and Boltzmann transport (14 atoms, 14 bands, 218 irreducible k-points): 8 s on 4 vCPUs (AMD EPYC).", "BoltzTraP2, band interpolation and search for valleys (14 atoms, 14 bands, 218 irreducible k-points): 5 s on 4 vCPUs (AMD EPYC).", "Together these used 24 vCPU-minutes."]}}